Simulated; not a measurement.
{"formula": "CsYbCl3", "space_group": "Pm-3m", "property": "spin–orbit splittings at the band edges", "method": {"name": "r²SCAN with spin–orbit coupling", "program": "dft", "known_error": "In our tests on 11 semiconductors with no atom heavier than tellurium, r²SCAN's split-off energies were typically 5% under the measured ones (in Carrier and Wei, arXiv:cond-mat/0403409), while its gaps are usually too narrow, and its spin splittings have had only one test against measurement (Sakano et al., arXiv:1205.3005)."}, "notes": ["The bands, and so the gap, were made self-consistent with spin–orbit coupling, with no atom moved.", "The crystal has an inversion, which with time reversal keeps every level twofold, so no band's spins are split.", "The remaining notes are on the crystal's structure and ground state.", "r²SCAN binds trivalent Yb too weakly, by about 0.6 eV for each Yb atom beyond its usual error, and divalent YbCl₂ by 0.4, in our tests against measurement.", "r²SCAN puts ytterbium's filled 4f states too high, so the real gap may be much wider than r²SCAN's.", "With spin–orbit coupling a gap in r²SCAN+rVV10 is usually too narrow, so it needn't be nearer the real one than the gap without."], "caution": "Some of these results are doubtful; see the notes after them.", "structure": {"cell": {"a": 5.361}, "sites": [["Cs", "1a", 0, 0, 0], ["Yb", "1b", 0.5, 0.5, 0.5], ["Cl", "3c", 0, 0.5, 0.5]], "relaxed_in": "r²SCAN+rVV10", "starting_structure": "a calculated one from the Materials Project"}, "values": {"r²SCAN_gap_without_the_coupling_eV": 1.12, "r²SCAN_gap_with_the_coupling_eV": 0.58, "valence_top_at": "Γ", "conduction_bottom_at": "Γ", "valence_spin_splitting_meV": 0, "valence_spin_splitting_coefficient_α_eV_Å": 0, "conduction_spin_splitting_meV": 0, "conduction_spin_splitting_coefficient_α_eV_Å": 0}, "ground_state": {"method": "r²SCAN+rVV10", "program": "dft", "energy_above_hull_meV_per_atom": 0, "magnetic_order": "none"}, "notes_on_the_results": {"notes": ["Without the coupling, the valence edge at Γ is a threefold level. With it, the second pair of levels there lies 35 meV lower than the first, and the third 35 meV lower. The closest fit to one threefold level has a split-off energy of 35 meV, with the reverse of the coupling's sign in p orbitals. That doesn't count as a value, since without the coupling another level lies only 67 meV beyond it, and may be among those pairs.", "Without the coupling, the conduction edge isn't a threefold level that lies clear of the other bands, so it gets no split-off energy."]}, "run_times": {"this_property": ["r²SCAN single point, 2 runs (5 atoms): 5 s (54 k-points) and 10 s (256 k-points) on 4 vCPUs (Intel Xeon).", "r²SCAN single point with band energies, 2 runs (5 atoms, 54 k-points): 5 s (bands at 2 k-points) and 12 s (bands at 36 k-points) on 4 vCPUs (Intel Xeon).", "r²SCAN+SOC single point with band energies (5 atoms, 54 k-points, with a search for the band edges over many further k-points): 12 s on 16 vCPUs (AMD EPYC).", "Together these used 5.3 vCPU-minutes."]}}